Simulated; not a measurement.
{"formula": "C18H12F4N2S2", "space_group": "P2_1/c", "property": "Bader charges", "method": {"name": "r²SCAN+rVV10, with Bader's analysis of the density", "program": "our DFT code", "known_error": "In our tests on over 100 crystals, our DFT code's and VASP's mean charges of an element differed by 0.01 e in the median, and by about 0.3 e at most, in perchlorates, where our DFT code's match a calculation with all the electrons."}, "notes": ["Sites are numbered by element in the order of the structure's list, and are given only where an element's atoms differ by 0.05 e or more.", "A Bader charge is not an oxidation state: in a salt it's usually smaller, and in an alloy it also counts how the atoms share the space.", "Our own script averages the atoms' charges, and gives any maximum of the density on a bond between two like atoms of a non-metal or metalloid to those atoms.", "The remaining notes are on the crystal's structure and ground state.", "In a crystal of molecules, the gap in r²SCAN+rVV10 was typically 35 to 45% narrower than by G₀W₀ in our tests."], "values": {"mean_charges_e": {"C": 0.2, "H": 0.08, "N": -1.22, "S": 0.27, "F": -0.68}, "charges_of_unlike_sites_e": {"C1": 0.57, "C2": 0.55, "C3": 0.1, "C4": 0.38, "C5": 0.77, "C6": -0.23, "C7": -0.03, "C8": 0.0, "C9": -0.29, "H1": 0.05, "H2": 0.07, "H3": 0.08, "H4": 0.12, "H5": 0.08, "H6": 0.1}, "mean_basin_volumes_Å3": {"C": 9.7, "H": 6.4, "N": 16.1, "S": 25.5, "F": 14.7}}, "structure": {"cell": {"a": 15.41, "b": 4.615, "c": 11.353, "beta": 94.94}, "sites": [["C", "4e", 0.0252, 0.134, 0.4011], ["C", "4e", 0.0509, 0.7155, 0.0512], ["C", "4e", 0.0782, 0.5847, 0.9508], ["C", "4e", 0.1596, 0.6768, 0.8968], ["C", "4e", 0.2487, 0.155, 0.3113], ["C", "4e", 0.3148, 0.126, 0.8077], ["C", "4e", 0.3389, -0.0182, 0.7091], ["C", "4e", 0.4071, 0.7179, 0.2366], ["C", "4e", 0.4342, 0.7226, 0.3547], ["H", "4e", 0.1427, 0.7373, 0.8042], ["H", "4e", 0.1855, 0.6307, 0.4434], ["H", "4e", 0.2192, 0.085, 0.2246], ["H", "4e", 0.3077, 0.0199, 0.621], ["H", "4e", 0.4353, 0.6439, 0.6731], ["H", "4e", 0.485, 0.6456, 0.8988], ["N", "4e", 0.2258, 0.0491, 0.4079], ["S", "4e", 0.3764, 0.0141, 0.9336], ["F", "4e", 0.0474, 0.2296, 0.8039], ["F", "4e", 0.0983, 0.5692, 0.6041]], "relaxed_in": "r²SCAN+rVV10", "starting_structure": "a measured one from the Crystallography Open Database"}, "ground_state": {"method": "r²SCAN+rVV10", "program": "our DFT code", "energy_above_hull_meV_per_atom": 357, "magnetic_order": "none"}, "notes_on_the_results": {"notes": ["The basins leave out 2% of the cell, where the density is under 0.001 electrons per bohr³.", "The remaining notes are on the crystal's structure and ground state.", "Its volume ends 9% smaller than in the measured structure from which it began. The calculation leaves out thermal and zero-point expansion."]}, "run_times": {"this_property": ["Our DFT code, r²SCAN+rVV10 single point with Bader charges (76 atoms, 48 k-points): 62 s on 16 vCPUs (Intel Xeon)."]}}